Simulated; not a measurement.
{"formula": "OsSbS", "space_group": "P2_1/c", "property": "surface energy and band edges", "of": {"face": "(1 0 0)", "termination": "S, with Os at 0.34 Å beneath it as cut"}, "method": {"name": "r²SCAN on a slab, with HSE06 for the band edges that are marked so", "program": "dft", "known_error": "In our tests on ten faces, ionisation energies were on average 0.4 eV off in HSE06 and 0.8 in r²SCAN, and up to 1.1 and 1.7 too low (MgO), and seven faces' affinities 0.3 and 0.4 eV off on average, and up to 0.9 and 1.2; the surface energy is untested."}, "notes": ["The band edges given are the crystal's own.", "The surface stress is rough: in our test on one face of a metal, it went from 0.8 to 1.9 N/m with the mesh and the thickness.", "The slab is bare and stoichiometric. A learned potential (PET-OMat) chose its cut and starting positions, from which r²SCAN relaxed it, with its middle held. A reconstruction may have been missed.", "The values leave out spin–orbit coupling.", "The remaining notes are on the crystal's structure and ground state.", "The gap in r²SCAN is typically 20 to 30% too narrow, by our tests."], "caution": "Some of these results are doubtful; see the notes after them.", "values": {"surface_energy_J_per_m2": 1.44, "ionisation_energy_eV": 5.13, "electron_affinity_eV": 3.79, "ionisation_energy_hse06_eV": 5.37, "electron_affinity_hse06_eV": 3.46, "work_function_eV": 4.88, "gap_at_face_eV": 0.0, "tensile_surface_stress_averaged_over_directions_N_per_m": -0.5, "outer_atoms_move_out_from_slab_middle_A": {"S": -0.14}}, "structure": {"cell": {"a": 6.243, "b": 6.164, "c": 6.252, "beta": 111.48}, "sites": [["Os", "4e", 0.2044, 0.0132, 0.1978], ["Sb", "4e", 0.3509, 0.6296, 0.1277], ["S", "4e", 0.1466, 0.1323, 0.8197]], "relaxed_in": "r²SCAN", "starting_structure": "a calculated one from the Materials Project", "slab": {"atoms": 36, "thickness_A": 17.4, "surface_cell": {"a": 6.16, "b": 6.25, "gamma": 90.0}}}, "ground_state": {"method": "r²SCAN", "program": "dft", "energy_above_hull_meV_per_atom": 0, "magnetic_order": "none"}, "notes_on_the_results": {"notes": ["The face has states of its own at the Fermi level. Moments or a larger reconstruction could open a gap and lower the energy.", "The band edges in HSE06 rest on its gap for the crystal, of 1.91 eV. In our tests on eight semiconductors of Ru or Ir, HSE06's gaps were 0.3 eV wider than measured on average, and r²SCAN's were the nearer in six.", "HSE06 was run on a mesh that is coarse for a slab with no gap, so its band edges are less sure.", "The cut breaks 10.4 Os–S (2.33 Å) and 5.2 Os–Os (2.84 Å) bonds per nm², besides 10.4 Sb–S (3.33 Å) contacts, for the two new faces together.", "Another cut of this face gives 1.35 J/m²."]}, "run_times": {"this_property": ["The learned potential PET-OMat, first guess at the structure, which DFT may not use (12 atoms): 10 s on 4 vCPUs (AMD EPYC).", "The learned potential PET-OMat, screening and relaxations of candidate slabs, 4 runs (at most 128 atoms): from 36 s (1 face) to 2.9 min (14 faces) on 16 vCPUs, summing to 5.0 min.", "r²SCAN relaxation in a fixed cell, 10 runs (cell with vacuum): from 9 s (24 atoms, 9 k-points, 5 steps) to 52 s (36 atoms, 36 k-points, 4 steps) on 16 vCPUs (AMD EPYC), summing to 4.5 min.", "r²SCAN single point, 11 runs: from 12 s (24 atoms, 25 k-points, cell with vacuum) to 71 s (36 atoms, 81 k-points, cell with vacuum) on 16 vCPUs (AMD EPYC), summing to 4.8 min.", "r²SCAN single point, 5 runs: from 15 s (12 atoms, 150 k-points) to 23 s (24 atoms, 16 k-points, cell with vacuum) on 4 vCPUs (AMD EPYC), summing to 95 s.", "r²SCAN single point with band energies, 2 runs (36 atoms, 25 k-points, cell with vacuum): 34 s (bands at 16 k-points) and 49 s (bands at 20 k-points) on 16 vCPUs (AMD EPYC).", "r²SCAN single point with band energies, 2 runs (12 atoms, bands at 1 k-point): 9 s (36 k-points) and 10 s (72 k-points) on 4 vCPUs (AMD EPYC).", "HSE06 single point with band energies (12 atoms, 72 k-points, bands at 4 k-points): 29 s on 16 vCPUs (AMD EPYC).", "HSE06 single point, 4 runs (24 atoms, cell with vacuum): from 43 s (9 k-points) to 1.9 min (16 k-points) on 16 vCPUs (AMD EPYC), summing to 4.7 min.", "Together these used 5.7 vCPU-hours.", "These runs were for 4 cuts of its faces together."]}}